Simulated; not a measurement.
{"material": "amorphous SiO₂/largely crystalline HfO₂ with an oxide layer of 50% B and 50% Pa, at 3.6×10¹⁴ cations/cm²", "family": "thinner and thicker dipole layers between amorphous silica and largely crystalline hafnia", "design": {"dopant": "Pa", "codopant": "B", "share": 50, "cations": 4}, "added_cations_1e14_per_cm2": {"B": 1.81, "Pa": 1.81}, "method": "Learned potentials made this structure. NEP89 quenched the two films, and PET-MAD relaxed them, and then, with every mass set to 25 u, melted the middle of the stack at 5000 K, held it at 3200 K for 4.5 ps, cooled it to 1400 K in 9 ps and then to 100 K, and relaxed it. r²SCAN at 500 eV (PAW, Γ point, dipole correction) then relaxed it for up to 12 steps, towards 0.12 eV/Å. Atoms tagged 0 stayed where the potentials put them, and those tagged 2 moved as one body. The undoped stacks' and crystalline oxides' values were calculated beforehand in the DFT code, with the same PAW files. A threshold shift is the vacuum step of a blank, which is the same stack with a layer of HfO₂, less this stack's. The blank's layer has as many cations as this one. What HSE06 adds to the blank is taken from a blank with eight. No cell was tested for whether bonds still join the silica to the hafnia.", "check_against_measurements": "At this dose the method failed its check. With La, Al and Y, mean shifts from the blank were 0.165 V off, where predicting no shift gives 0.166, though the three came out in the measured order. From the stack with no layer, which wasn't the check's zero, they were 0.05 V off. The measured values were interpolated or scaled from other doses, and the other elements and quantities are unchecked at this one. No measured shift was compared for B. No measured shift was compared for Pa.", "limits": "There is no silicon channel, gate metal or fixed charge, and the layer was put at the interface by hand. The potentials have no explicit long-range electrostatics. PET-MAD's energies favour large dipoles more than r²SCAN's do, so it probably exaggerates differences between layers. The slab's free faces can set its gap. The melt's height is fixed by an assumed volume for each oxide, which the added thickness mostly repeats.", "note": "This is one small glass. Its step scatters from glass to glass by 0.6 to 1.2 V, depending on the layer, so only the mean of many is a prediction. A state's shares are as the DFT code divides it among the atoms, and another division would give other shares.", "zero_of_the_shifts": "The blank only adds HfO₂ to HfO₂, which should shift nothing, yet its vacuum step lies 0.21 ± 0.05 V from that of the stack with no layer, for an unknown cause. So the zero of these shifts is unsure by about that much, and those from the blank were mostly more negative than the measured ones.", "threshold_shift_of_all_cells_V": {"mean": -0.231, "standard_error": 0.065, "cells": 126, "mean_from_the_stack_with_no_layer": -0.014}, "r2SCAN": {"vacuum_step_hafnia_less_silica_eV": -1.11, "slab_gap_eV": 2.983, "highest_filled_state_shares": {"Si": 0.0, "O": 0.94, "Hf": 0.06, "Pa": 0.0, "B": 0.0}, "lowest_empty_state_shares": {"Si": 0.0, "O": 0.16, "Hf": 0.02, "Pa": 0.82, "B": 0.0}, "threshold_shift_V": -0.042, "largest_force_left_eV_per_angstrom": 0.095, "dopants": {"B": {"effective_coordination_number": 2.97, "oxygen_bond_angstrom": 1.371, "share_of_its_oxygens_on_Si": 0.5, "share_of_its_oxygens_on_Hf": 0.33}, "Pa": {"effective_coordination_number": 5.94, "oxygen_bond_angstrom": 2.192, "share_of_its_oxygens_on_Si": 0.31, "share_of_its_oxygens_on_Hf": 0.77}}, "Si_O_Si_bridges": 43, "oxygens_on_one_Si": 10, "O_O_bonds": 0}, "structure_from_the_learned_potentials": {"cell_angstrom": [10.5, 10.5, 28.0], "elements": "Si O O O O Si O Si O O O O O O O O Si O O O O Si Si O Si Si Si Si O O O O O O O O O Si O O O Si Si O O O Si O Si Si Si Si O O Si O O O O O O O Si Si O O Si Si O Si O O Hf O O O Hf O O Hf O Hf Hf Hf O O O Hf Hf Hf O O O O O O O O O O O Hf O Hf Hf O O O Hf Hf O Hf O Hf O O O O O Hf Hf O O O O O Hf O O O O Hf Hf O Hf O O O O O O O Hf Hf O O O Pa B Pa O O B O O O", "tags": "111110011001101000000000011101110111111111001001100110110110101100000001212111111121211212121212122122221121111111212222212221112212211122221222111111111111", "positions_angstrom": [[1.252, 1.305, 11.569], [6.341, 4.387, 11.722], [6.977, 10.215, 12.796], [2.07, 9.972, 15.409], [4.037, 0.137, 10.322], [8.188, 0.898, 6.847], [1.486, 5.811, 5.198], [3.976, 0.958, 11.713], [10.484, 7.307, 11.512], [5.612, 6.841, 7.195], [10.018, 4.666, 8.458], [8.387, 3.552, 10.202], [9.133, 0.931, 13.763], [2.063, 1.444, 7.818], [8.667, 8.815, 10.449], [3.98, 1.221, 5.87], [5.26, 0.381, 6.44], [0.76, 6.857, 7.514], [5.217, 0.581, 8.041], [10.128, 4.132, 5.951], [8.543, 2.496, 7.174], [6.962, 6.324, 7.993], [1.515, 7.2, 6.108], [6.756, 0.891, 6.035], [4.861, 9.972, 9.149], [1.386, 6.489, 11.301], [9.359, 2.239, 10.387], [7.945, 1.057, 12.727], [9.312, 0.175, 5.873], [3.784, 10.353, 12.874], [8.262, 6.096, 11.023], [1.398, 5.237, 12.328], [3.102, 7.544, 6.321], [1.056, 0.386, 12.88], [5.198, 1.996, 11.788], [2.705, 1.975, 11.65], [6.252, 9.415, 9.77], [1.195, 5.174, 13.941], [1.327, 0.264, 10.26], [10.126, 1.648, 9.057], [6.561, 5.405, 9.289], [5.873, 3.154, 12.688], [1.259, 4.335, 5.912], [4.125, 8.691, 8.456], [1.501, 5.859, 9.803], [7.865, 5.227, 7.128], [2.407, 1.551, 6.188], [8.344, 7.872, 12.901], [8.916, 7.514, 11.378], [0.943, 5.465, 8.335], [9.067, 4.085, 7.207], [7.718, 9.156, 9.164], [7.197, 2.407, 13.207], [0.387, 9.993, 7.737], [7.11, 8.816, 13.558], [1.446, 2.054, 15.417], [1.448, 0.438, 5.492], [8.398, 1.161, 11.152], [4.935, 3.615, 13.925], [7.754, 7.709, 8.426], [0.123, 2.46, 11.399], [8.077, 10.421, 8.192], [7.391, 4.809, 10.561], [4.182, 4.597, 14.996], [0.643, 8.482, 5.555], [5.111, 9.277, 6.116], [0.287, 9.986, 6.114], [4.492, 8.036, 6.999], [2.027, 2.975, 5.454], [0.948, 0.635, 8.739], [1.867, 4.512, 7.415], [2.619, 4.742, 14.579], [8.57, 9.7, 21.263], [9.149, 2.494, 18.873], [4.69, 9.693, 22.749], [6.12, 9.76, 18.741], [10.275, 0.74, 18.622], [3.972, 0.925, 17.084], [9.536, 0.458, 16.727], [9.477, 7.5, 14.868], [6.489, 4.519, 17.046], [4.866, 7.848, 18.66], [0.736, 0.939, 22.36], [0.181, 0.63, 14.905], [7.455, 0.951, 20.98], [8.612, 3.224, 15.463], [0.776, 6.674, 14.433], [5.987, 0.946, 22.374], [7.576, 6.142, 17.517], [3.328, 6.184, 21.269], [3.632, 9.72, 19.215], [1.881, 9.686, 22.788], [9.01, 4.662, 17.472], [4.69, 6.188, 22.751], [3.71, 6.12, 19.136], [1.882, 6.184, 22.788], [0.017, 9.102, 14.389], [7.135, 6.2, 22.802], [1.885, 2.685, 22.787], [8.757, 6.374, 19.202], [4.74, 4.444, 20.786], [0.738, 7.937, 22.364], [4.736, 0.941, 20.788], [0.737, 4.437, 22.363], [2.543, 2.548, 16.953], [8.676, 5.619, 15.022], [4.693, 2.696, 22.743], [8.877, 9.665, 19.071], [7.778, 2.972, 17.276], [2.668, 9.815, 17.388], [5.07, 5.964, 14.92], [5.148, 1.122, 18.697], [6.259, 2.817, 18.869], [10.462, 4.635, 18.758], [9.983, 0.951, 20.776], [3.693, 2.763, 19.048], [9.987, 7.945, 20.781], [4.74, 7.936, 20.791], [9.94, 9.7, 22.734], [5.986, 4.446, 22.376], [8.573, 6.2, 21.269], [9.177, 7.7, 16.907], [7.458, 7.948, 20.983], [7.136, 2.698, 22.796], [7.132, 9.698, 22.793], [1.579, 1.157, 18.08], [4.919, 4.48, 18.594], [5.811, 7.905, 13.697], [2.209, 0.936, 20.972], [9.941, 6.194, 22.742], [0.91, 6.338, 18.691], [8.571, 2.701, 21.265], [3.326, 9.687, 21.27], [3.684, 8.166, 17.149], [10.229, 7.831, 18.73], [10.46, 4.191, 14.322], [9.984, 4.448, 20.78], [2.213, 7.935, 20.979], [7.458, 4.453, 20.985], [2.209, 4.436, 20.974], [1.319, 3.792, 17.771], [9.943, 2.696, 22.736], [5.989, 7.944, 22.378], [3.326, 2.688, 21.265], [0.879, 9.346, 18.28], [3.588, 7.689, 14.414], [7.812, 8.984, 15.01], [7.565, 9.682, 17.159], [4.831, 7.194, 14.366], [2.216, 8.959, 13.497], [6.461, 7.85, 17.092], [6.786, 1.134, 17.023], [9.22, 4.324, 14.948], [4.061, 3.994, 16.53], [6.158, 6.151, 18.929], [2.438, 7.63, 11.744]]}, "structure_after_r2SCAN": {"cell_angstrom": [10.5, 10.5, 28.0], "elements": "Si O O O O Si O Si O O O O O O O O Si O O O O Si Si O Si Si Si Si O O O O O O O O O Si O O O Si Si O O O Si O Si Si Si Si O O Si O O O O O O O Si Si O O Si Si O Si O O Hf O O O Hf O O Hf O Hf Hf Hf O O O Hf Hf Hf O O O O O O O O O O O Hf O Hf Hf O O O Hf Hf O Hf O Hf O O O O O Hf Hf O O O O O Hf O O O O Hf Hf O Hf O O O O O O O Hf Hf O O O Pa B Pa O O B O O O", "tags": "111110011001101000000000011101110111111111001001100110110110101100000001212111111121211212121212122122221121111111212222212221112212211122221222111111111111", "positions_angstrom": [[1.426, 1.338, 11.532], [6.475, 4.394, 11.73], [7.258, 10.25, 12.891], [2.517, 9.958, 15.331], [4.063, 0.157, 10.316], [8.188, 0.898, 6.847], [1.486, 5.811, 5.198], [4.142, 0.993, 11.694], [10.65, 7.243, 11.391], [5.612, 6.841, 7.195], [10.018, 4.666, 8.458], [8.494, 3.557, 10.238], [9.434, 0.959, 13.816], [2.063, 1.444, 7.818], [8.75, 8.813, 10.405], [3.98, 1.221, 5.87], [5.26, 0.381, 6.44], [0.76, 6.857, 7.514], [5.217, 0.581, 8.041], [10.128, 4.132, 5.951], [8.543, 2.496, 7.174], [6.962, 6.324, 7.993], [1.515, 7.2, 6.108], [6.756, 0.891, 6.035], [4.861, 9.972, 9.149], [1.594, 6.494, 11.222], [9.49, 2.266, 10.415], [8.226, 1.083, 12.802], [9.312, 0.175, 5.873], [3.998, 10.379, 12.85], [8.362, 6.119, 11.016], [1.748, 5.24, 12.242], [3.102, 7.544, 6.321], [1.313, 0.41, 12.845], [5.415, 1.966, 11.739], [2.879, 2.02, 11.612], [6.266, 9.413, 9.771], [1.594, 5.231, 13.857], [1.394, 0.284, 10.242], [10.162, 1.664, 9.049], [6.63, 5.404, 9.307], [6.088, 3.114, 12.654], [1.259, 4.335, 5.912], [4.125, 8.691, 8.456], [1.628, 5.829, 9.743], [7.865, 5.227, 7.128], [2.407, 1.551, 6.188], [8.675, 7.915, 12.866], [9.09, 7.513, 11.306], [0.943, 5.465, 8.335], [9.067, 4.085, 7.207], [7.734, 9.154, 9.164], [7.424, 2.424, 13.209], [0.387, 9.993, 7.737], [7.464, 8.83, 13.577], [1.944, 2.081, 15.352], [1.448, 0.438, 5.492], [8.62, 1.153, 11.216], [5.139, 3.549, 13.882], [7.754, 7.709, 8.426], [0.303, 2.503, 11.368], [8.077, 10.421, 8.192], [7.5, 4.826, 10.559], [4.549, 4.623, 14.945], [0.643, 8.482, 5.555], [5.111, 9.277, 6.116], [0.287, 9.986, 6.114], [4.492, 8.036, 6.999], [2.027, 2.975, 5.454], [0.948, 0.635, 8.739], [1.867, 4.512, 7.415], [2.984, 4.839, 14.572], [9.35, 9.634, 21.157], [9.813, 2.436, 18.85], [5.469, 9.627, 22.644], [6.814, 9.699, 18.691], [10.985, 0.708, 18.559], [4.605, 0.866, 16.923], [10.083, 0.563, 16.718], [9.884, 7.538, 14.777], [7.123, 4.421, 16.97], [5.558, 7.772, 18.54], [1.515, 0.872, 22.254], [0.603, 0.719, 14.855], [8.235, 0.885, 20.874], [9.053, 3.212, 15.346], [1.176, 6.769, 14.249], [6.766, 0.88, 22.268], [8.246, 6.041, 17.406], [4.107, 6.118, 21.163], [4.329, 9.66, 19.073], [2.66, 9.62, 22.682], [9.669, 4.532, 17.355], [5.469, 6.121, 22.645], [4.411, 6.069, 19.024], [2.662, 6.117, 22.682], [0.4, 9.174, 14.419], [7.914, 6.133, 22.696], [2.664, 2.618, 22.681], [9.495, 6.286, 19.079], [5.519, 4.377, 20.68], [1.517, 7.87, 22.259], [5.515, 0.875, 20.682], [1.516, 4.37, 22.258], [3.16, 2.462, 16.84], [9.09, 5.652, 15.079], [5.472, 2.629, 22.637], [9.596, 9.617, 18.978], [8.415, 2.854, 17.234], [3.335, 9.741, 17.239], [5.47, 5.954, 14.81], [5.789, 1.056, 18.566], [6.945, 2.733, 18.785], [11.119, 4.6, 18.649], [10.762, 0.884, 20.67], [4.403, 2.674, 18.944], [10.766, 7.878, 20.675], [5.519, 7.869, 20.685], [10.719, 9.633, 22.628], [6.766, 4.38, 22.27], [9.352, 6.133, 21.163], [9.784, 7.715, 16.818], [8.237, 7.881, 20.878], [7.915, 2.631, 22.69], [7.912, 9.631, 22.687], [2.293, 1.059, 18.004], [5.604, 4.413, 18.498], [6.181, 7.917, 13.677], [2.988, 0.87, 20.866], [10.721, 6.128, 22.636], [1.595, 6.283, 18.41], [9.35, 2.634, 21.159], [4.105, 9.621, 21.165], [4.421, 8.137, 16.98], [10.929, 7.767, 18.606], [10.87, 4.269, 14.282], [10.764, 4.382, 20.674], [2.993, 7.868, 20.873], [8.237, 4.386, 20.879], [2.989, 4.369, 20.868], [1.968, 3.614, 17.817], [10.723, 2.63, 22.63], [6.768, 7.877, 22.272], [4.105, 2.621, 21.16], [1.548, 9.294, 18.135], [3.933, 7.648, 14.232], [8.218, 8.954, 15.001], [8.22, 9.632, 17.153], [5.19, 7.178, 14.278], [2.509, 8.938, 13.45], [7.142, 7.775, 17.075], [7.366, 1.037, 16.955], [9.637, 4.352, 14.923], [4.564, 4.028, 16.471], [6.861, 6.057, 18.843], [2.604, 7.681, 11.646]]}, "run_times": ["melt and quench of 2 cells with the learned potential PET-MAD, 64 runs (156 atoms): 2,902 to 4,770 s each on 4 vCPUs (AMD EPYC).", "r²SCAN relaxation, 127 runs (156 atoms): 248 to 3,036 s each on 16 vCPUs (AMD EPYC, Intel Xeon).", "HSE06 single point, 4 runs (156 atoms): 382 to 562 s each on 16 vCPUs (AMD EPYC)."]}